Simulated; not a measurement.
{"formula": "Yb(IO3)3", "space_group": "P2_1/c", "property": "orbital make-up of the electronic states", "method": {"name": "r²SCAN, with Löwdin's projections of the states", "program": "our DFT code", "known_error": "In our tests on 61 crystals, our DFT code and VASP agreed within 0.05 eV on a centre and 1 point on a share nine times in ten, but another choice of orbitals often changes a share by 10 to 60% of itself, and typically moves a centre by 0.1 eV, or by 0.3 for an early metal's d and 0.7 for a metal's p."}, "notes": ["Our DFT code projects the states on free atoms' orbitals, made orthogonal by Löwdin's method, and our own script averages over energy, so counts and shares are approximate.", "A shell's centre is the mean energy of the middle 80% of its filled states, over all its element's atoms, and its marks are the means around their 10% and 90% points. Its count includes its share of the bonds, so a formally empty shell has one too.", "What a shell has below the lowest energy that is counted, as in the 2s bands of N, O and F, is left out, so its count can be short.", "Energies are from the valence-band top, and states are counted down to −12 eV. A shell may have gaps between its marks, so its centre is a mean and needn't be a level. Weight in a distant band can pull a mark far out, and the centre too.", "The shares of the highest filled and the lowest empty state are means over any states that are degenerate with them. Those within 0.3 eV can differ, since a flatter band nearby can outweigh that state.", "The rest of the states lies in shells that aren't named, such as most elements' outer s, or in no orbital, as between the atoms. Most metals' empty p shells aren't projected on, so their neighbours' counts and shares take in part of that weight.", "The d shell of Yb is wide enough to take in part of the neighbours' states, so its weight in the filled states can be too high.", "These states are calculated without spin–orbit coupling, which would split I 5p and Yb 4f.", "The remaining notes are on the crystal's structure and ground state.", "r²SCAN binds trivalent Yb too weakly, by about 0.6 eV for each Yb atom beyond its usual error, and divalent YbCl₂ by 0.4, in our tests against measurement. It also puts Yb's filled 4f levels too high, which narrows the gap of a compound of divalent Yb or closes it.", "Beside the open 4f shell of trivalent Ce, Eu or Yb, the gap in r²SCAN usually opens at the 4f levels, and was 4 to 8 times too narrow in our tests on five oxides.", "With spin–orbit coupling a gap in r²SCAN is usually too narrow, so it needn't be nearer the real one than the gap without.", "r²SCAN can choose the wrong magnetic order, or give one to a crystal that really has none."], "caution": "The crystal's structure or ground state is in some doubt; see the notes after the results.", "values": {"filled_shells": {"Yb 5d": {"electrons_per_atom": 1.2, "centre_eV": -3.38, "lower_mark_eV": -6.8, "upper_mark_eV": -1.1}, "Yb 4f": {"electrons_per_atom": 13.0, "centre_eV": -1.33, "lower_mark_eV": -2.3, "upper_mark_eV": -0.3}, "I 5p": {"electrons_per_atom": 2.2, "centre_eV": -4.98, "lower_mark_eV": -6.9, "upper_mark_eV": -2.1}, "O 2p": {"electrons_per_atom": 4.9, "centre_eV": -2.22, "lower_mark_eV": -5.5, "upper_mark_eV": -0.5}}, "shares_within_0.3_eV_of_the_valence_band_top_percent": {"O 2p": 52, "Yb 4f": 40, "I 5p": 3, "the rest": 5}, "shares_within_0.3_eV_of_the_conduction_band_bottom_percent": {"Yb 4f": 93, "O 2p": 6, "I 5p": 1, "the rest": 1}, "shares_of_the_highest_filled_state_percent": {"O 2p": 66, "Yb 4f": 24, "I 5p": 4, "the rest": 6}, "shares_of_the_lowest_empty_state_percent": {"Yb 4f": 93, "O 2p": 5, "I 5p": 1, "the rest": 1}}, "structure": {"cell": {"a": 8.692, "b": 6.16, "c": 16.409, "beta": 114.77}, "sites": [["Yb", "4e", 0.1509, 0.2337, 0.1103], ["I", "4e", 0.0729, 0.2088, 0.3573], ["I", "4e", 0.3487, 0.6534, 0.5175], ["I", "4e", 0.414, 0.5862, 0.801], ["O", "4e", 0.0671, 0.0247, 0.6866], ["O", "4e", 0.1206, 0.1587, 0.4731], ["O", "4e", 0.0928, 0.5836, 0.6705], ["O", "4e", 0.1204, 0.6724, 0.4753], ["O", "4e", 0.3396, 0.5743, 0.8888], ["O", "4e", 0.3465, 0.1857, 0.258], ["O", "4e", 0.346, 0.0498, 0.9354], ["O", "4e", 0.3643, 0.0123, 0.6359], ["O", "4e", 0.3683, 0.0255, 0.1102]], "relaxed_in": "r²SCAN", "starting_structure": "a calculated one from the Materials Project"}, "ground_state": {"method": "r²SCAN", "program": "our DFT code", "energy_above_hull_meV_per_atom": 0, "magnetic_order": "antiferromagnetic", "kind_of_order_is_decided_in_this_method": false}, "notes_on_the_results": {"notes": ["The remaining notes are on the crystal's structure and ground state.", "The magnetic order is undecided, since the lowest states are too close to rank with confidence.", "The gap depends on the order: in r²SCAN and on the same k-points, another state, with a net moment of 0.5 μB per formula unit, has a gap that is 0.05 eV narrower.", "The ground state's band edges weren't searched for again with spin–orbit coupling, so its gap with that may be too wide."]}, "run_times": {"this_property": ["Our DFT code, r²SCAN single point with density of states (52 atoms, 60 k-points, 252-point k-mesh for the density of states, spin-polarised): 56 min on 16 vCPUs (Intel Xeon)."]}}